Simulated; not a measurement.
{"formula": "ZrFeSi2", "space_group": "Pnma", "property": "Mössbauer parameters", "of": {"nucleus": "57Fe"}, "method": {"name": "r²SCAN", "program": "dft", "known_error": "In our tests its isomer shifts missed 37 measured ones by 0.07 mm/s on average, and its splittings were typically a quarter off, but far more in FeSi, FeP and FeSe and where d orbitals are nearly degenerate."}, "notes": ["The parameters are for atoms at rest. Velocities are for the γ ray of 14.41 keV. The splitting has the sign of eQVzz, for the excited level's tabulated quadrupole moment Q of +160 mb (Stone, IAEA, INDC(NDS)-0833, 2021).", "The isomer shift is against α-iron, at room temperature, from the density at the nucleus by a straight line that is fitted to the measured shifts of 37 sites.", "Where the asymmetry is near 1, the signs and Vzz's axis say little.", "The remaining notes are on the crystal's structure and ground state.", "r²SCAN puts the magnetic metals Cr, Fe and Co too low in energy beside many of their compounds, so one that has been made can seem unstable, most of all where that element is among its competing phases."], "caution": "The crystal's structure or ground state is in some doubt; see the notes after the results.", "values": {"sites": {"Fe": {"isomer_shift_mm_per_s": 0.15, "quadrupole_splitting_mm_per_s": 0.5, "Vzz_1e21_V_per_m2": 2.71, "asymmetry": 0.82, "Vzz_axis": "at 90° to its shortest bond (to Si)"}}}, "structure": {"cell": {"a": 6.172, "b": 3.916, "c": 9.396}, "sites": [["Zr", "4c", 0.228, 0.25, 0.1789], ["Fe", "4c", 0.0864, 0.25, 0.9032], ["Si", "4c", 0.2602, 0.25, 0.4691], ["Si", "4c", 0.453, 0.25, 0.8411]], "relaxed_in": "r²SCAN", "starting_structure": "a calculated one from the Alexandria database"}, "ground_state": {"method": "r²SCAN", "program": "dft", "energy_above_hull_meV_per_atom": 85, "magnetic_order": "none"}, "notes_on_the_results": {"notes": ["By Löwdin's projections, Fe's d orbitals hold 7.15 electrons, and dxy + dx²−y² − (dxz + dyz)/2 − dz² is +0.07, with z along the axis of Vzz. These counts move charge from anions to cations, so they compare only between sites with like neighbours, and to about 0.03 electron. A positive imbalance makes Vzz more positive, but uneven p orbitals, which aren't counted, often outweigh it.", "The remaining notes are on the crystal's structure and ground state.", "Another structure of this formula, one from the Materials Project in space group Cmce, lies 53 meV per atom below the crystal."]}, "run_times": {"this_property": ["r²SCAN single point with electric field gradients, 2 runs (16 atoms): 17 s (384 k-points) and 30 s (840 k-points) on 16 vCPUs (Intel Xeon).", "r²SCAN single point (16 atoms, 384 k-points): 17 s on 16 vCPUs (Intel Xeon).", "Together these used 17 vCPU-minutes."]}}